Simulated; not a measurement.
{"formula": "CsMgUF6", "space_group": "Imma", "property": "orbital make-up of the electronic states", "method": {"name": "r²SCAN+U (U = 1 eV on uranium), with Löwdin's projections of the states", "program": "dft", "known_error": "We haven't tested it with a U on an f shell, and without a U another choice of orbitals often changes a share by 10 to 60% of itself, and typically moves a centre by 0.1 eV, or by 0.3 for an early metal's d and 0.7 for a metal's p."}, "notes": ["The DFT code projects the states on free atoms' orbitals, made orthogonal by Löwdin's method, and our own script averages over energy, so counts and shares are approximate.", "A shell's centre is the mean energy of the middle 80% of its filled states, over all its element's atoms, and its marks are the means around their 10% and 90% points. Its count includes its share of the bonds, so a formally empty shell has one too.", "What a shell has below the lowest energy that is counted, as in the 2s bands of N, O and F, is left out, so its count can be short.", "Energies are from the valence-band top, and states are counted down to −12 eV, or −17 for Cs 5p. A shell may have gaps between its marks, so its centre is a mean and needn't be a level. Weight in a distant band can pull a mark far out, and the centre too.", "The U lowers the filled states of the shell that it acts on and raises the empty ones, so these figures depend on its size.", "In reality the 5f states of U are much changed by spin–orbit coupling and by correlation, which are left out, so their figures are only a rough guide.", "The shares of the highest filled and the lowest empty state are means over any states that are degenerate with them. Those within 0.3 eV can differ, since a flatter band nearby can outweigh that state.", "The empty d shell of Cs isn't projected on, so the other atoms' shares take in part of that weight.", "The d shell of U is wide enough to take in part of the neighbours' states, so its weight in the filled states can be too high.", "These states are calculated without spin–orbit coupling, which would split Cs 5p.", "The remaining notes are on the crystal's structure and ground state.", "The ground state's moments on uranium are the spins alone, without the orbital moments that spin–orbit coupling brings. The real moments on uranium, and their order, may be quite different, or they may vanish.", "In our tests on UO₂, CeO₂ and CeF₃, the gap in r²SCAN+U was about 1 to 3 eV too narrow (against the measured gaps in Chen and Kaltsoyannis, J. Phys. Chem. C 126, 11426, 2022; Lukens et al., Chemical Science, 2023; and Itoh et al., Journal of Luminescence, 2009).", "With spin–orbit coupling a gap in r²SCAN+U is usually too narrow, so it needn't be nearer the real one than the gap without.", "r²SCAN+U can choose the wrong magnetic order, or give one to a crystal that really has none."], "caution": "Some of these results are doubtful; see the notes after them.", "values": {"filled_shells": {"Cs 5p": {"electrons_per_atom": 5.9, "centre_eV": -9.41, "lower_mark_eV": -9.6, "upper_mark_eV": -8.0}, "U 6d": {"electrons_per_atom": 0.9, "centre_eV": -7.26, "lower_mark_eV": -8.6, "upper_mark_eV": -6.0}, "U 5f": {"electrons_per_atom": 3.2, "centre_eV": -0.11, "lower_mark_eV": -3.0, "upper_mark_eV": 0.0}, "F 2p": {"electrons_per_atom": 5.7, "centre_eV": -6.41, "lower_mark_eV": -7.8, "upper_mark_eV": -5.4}}, "shares_within_0.3_eV_of_the_valence_band_top_percent": {"U 5f": 97, "F 2p": 3}, "shares_within_0.3_eV_of_the_conduction_band_bottom_percent": {"U 6d": 5, "F 2p": 1, "the rest": 93}, "shares_of_the_highest_filled_state_percent": {"U 5f": 96, "F 2p": 3}, "shares_of_the_lowest_empty_state_percent": {"U 6d": 4, "the rest": 96}}, "structure": {"cell": {"a": 8.09, "b": 7.445, "c": 10.295}, "sites": [["Cs", "4e", 0, 0.25, 0.6618], ["Mg", "4a", 0, 0, 0], ["U", "4c", 0.25, 0.25, 0.25], ["F", "4e", 0, 0.25, 0.3666], ["F", "4e", 0, 0.25, 1.0664], ["F", "16j", 0.1774, -0.0168, 0.1329]], "relaxed_in": "r²SCAN+U (U = 1 eV on uranium)", "starting_structure": "a calculated one from the Alexandria database"}, "ground_state": {"method": "r²SCAN+U", "program": "dft", "energy_above_hull_meV_per_atom": 57, "magnetic_order": "antiferromagnetic"}, "notes_on_the_results": {"notes": ["The highest energy at which Cs 5p holds most of the states is −9.09 eV, and the next band begins 0.70 eV above that.", "The rest of the states lies in shells that aren't named, such as most elements' outer s, or in no orbital, as between the atoms. At the conduction-band bottom it is so large that the named shells are a poor description. Most metals' empty p shells aren't projected on, so their neighbours' counts and shares take in part of that weight.", "The remaining notes are on the crystal's structure and ground state.", "The crystal's relaxation moved far from the starting structure.", "The electrons with a U may settle in several states, and this is the lowest that a search found in this cell.", "The ground state's band edges weren't searched for again with spin–orbit coupling, so its gap with that may be too wide."]}, "run_times": {"this_property": ["r²SCAN+U single point with density of states (36 atoms, 36 k-points, 336-point k-mesh for the density of states, spin-polarised): 82 s on 16 vCPUs (AMD EPYC)."]}}